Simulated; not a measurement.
{"formula": "FeRh9Zn2", "space_group": "P4/mmm", "property": "magnetocrystalline anisotropy and orbital moments", "method": {"name": "r²SCAN with spin–orbit coupling, in the projected form, by second variation, summed by tetrahedra", "program": "dft", "known_error": "On 20 ferromagnetic metals in our tests, given their measured structures and orders, it had the measured easy direction for 16 and the anisotropy constant within a factor of two for 10, but another order can reverse its sign. r²SCAN has no unique form for spins that can tilt. On 60 random magnets with small cells, in the DFT code but with smearing, older PAW data and coarser k-meshes, the spin–orbit part in its multicollinear form, which we trust less, differed from the projected form's by a median of 21%, and had the other sign for 6. In the projected form, second variation came within 10% of self-consistent runs for 56 of the 58 of those that had both."}, "notes": ["The anisotropy is for 0 K, and includes the dipolar energy. We haven't tested the orbital moments against measurements.", "An element's sites are numbered as they come in the structure.", "The remaining notes are on the crystal's structure and ground state.", "r²SCAN puts the magnetic metals Cr, Fe and Co too low in energy beside many of their compounds, so one that has been made can seem unstable, most of all where that element is among its competing phases.", "r²SCAN can give a metal moments that are too large, or that the real one lacks, and can choose the wrong order."], "caution": "Some of these results are doubtful; see the notes after them.", "values": {"anisotropy_constant_MJ_per_m3": 0.018, "anisotropy_energy_meV_per_magnetic_atom": 0.018, "easy_axis": "c", "direction_is_clear_of_the_k_point_error": false, "spin_magnetisation_T": 0.34, "orbital_moments_μB": {"spins along c": {"Fe": 0.065, "Rh1": 0.016, "Rh2": 0.001, "Rh3": 0.013, "Rh4": 0.016}, "spins along a": {"Fe": 0.057, "Rh1": 0.017, "Rh2": 0.003, "Rh3": 0.013, "Rh4": 0.017}}}, "structure": {"cell": {"a": 3.789, "c": 11.36}, "sites": [["Fe", "1a", 0, 0, 0], ["Rh", "1c", 0.5, 0.5, 0], ["Rh", "2e", 0, 0.5, 0.5], ["Rh", "2h", 0.5, 0.5, 0.3321], ["Rh", "4i", 0, 0.5, 0.1643], ["Zn", "2g", 0, 0, 0.3332]], "relaxed_in": "r²SCAN", "starting_structure": "a calculated one from the Alexandria database"}, "ground_state": {"method": "r²SCAN", "program": "dft", "energy_above_hull_meV_per_atom": 80, "magnetic_order": "ferromagnetic", "kind_of_order_is_decided_in_this_method": false}, "notes_on_the_results": {"notes": ["Spin–orbit coupling is added to the collinear state by second variation. In r²SCAN the spin moments within atomic spheres are Fe 3.36, Rh1 0.35, Rh2 −0.04, Rh3 0.11, Rh4 0.27 μB. The magnetic atoms are taken to be those of Fe.", "The easy axis comes out as c. Spins at right angles to it, along a, cost 0.018 meV per magnetic atom more, so K = 0.018 MJ/m³, to within about 0.078 from the k-points and how they are summed. K is too near its error, so which direction is easier isn't settled.", "In meV per magnetic atom, the energy along a less that along c is made of +0.084 from spin–orbit coupling in second variation with smearing, +0.001 from removing the smearing and −0.067 from the dipolar fields between the atoms (without a sample's shape). Half the change in each element's spin–orbit energy is Fe +0.110, Rh −0.017, Zn +0.006. That splits what two elements cause together equally between them, and would add up to the first part if second order were exact.", "Orbital moments are means over a site's atoms, projected on orthogonalised (Löwdin) atomic orbitals, in second variation, and positive where parallel to the atom's spin.", "The anisotropy field 2|K|/M would be 0.135 T and the hardness 0.45, but no field, magnetic hardness or energy product is given as a value, since K's sign isn't settled.", "The dipolar part is summed over the spin density of the run without spin–orbit coupling. It leaves out each atom's field on itself, taking an atom to be all the points that lie nearest to it.", "In its projected form, r²SCAN sees the spin density only along the direction that is being tested, so a tilt of the spins away from that direction has no exchange field.", "The finest k-mesh has 2,304 points. The directions' energies are summed on it by tetrahedra, which have no smearing but converge more slowly with the k-mesh. The density, the spin and orbital moments and the elements' shares have a Gaussian smearing of 0.1 eV. The PAW data and the cutoff, of 561 eV, are the defaults of the DFT code.", "The remaining notes are on the crystal's structure and ground state.", "The magnetic order is undecided, since the lowest states are too close to rank with confidence."]}, "run_times": {"this_property": ["r²SCAN single point (12 atoms, 288 k-points, spin-polarised): 33 s on 4 vCPUs (Intel Xeon).", "NumPy and SciPy, dipolar sum over the spin density: 7 s on 4 vCPUs (Intel Xeon).", "r²SCAN single point with force-theorem magnetic anisotropy, continued from the converged state (12 atoms, 288 k-points, 2,304-point k-mesh for the non-self-consistent bands, spin-polarised): 4.7 min on 4 vCPUs (Intel Xeon).", "Together these used 21 vCPU-minutes."]}}